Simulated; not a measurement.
{"formula": "ScAsO4", "space_group": "I4_1/amd", "property": "point defect", "of": {"defect": "O vacancy"}, "method": {"name": "DD-RSH-CAM supercell at one k-point, with the atoms held where r²SCAN left them after a search in PBEsol, and corrected for its size", "program": "VASP 6.6.1, with our DFT code for the band gap and the permittivities, and pydefect 0.10.1 for the correction", "known_error": "Seven anion vacancies' levels were 0.2 eV from measured ones on average."}, "notes": ["Charges from +2 to 0 were calculated, in a supercell of 72 atoms whose images lie 9.5 Å apart. There, at one mean-value k-point, away from Γ, VASP relaxed five defect structures with PBEsol, and then, with r²SCAN, the best at each charge that the defect held. A relaxation stops, often at its first step in the second functional, once it is predicted to gain under 4 meV more in the first or 8 meV in the second, and that gain is counted. One that runs out of steps may have up to 50 meV left. The size correction (after Kumagai and Oba) uses a static permittivity of 11.9 to 14.4 by axis.", "In our tests on nine oxides of Zn, Cd or main-group metals, DD-RSH-CAM's gap was always wider than the measured one, by 0.7 eV on average. So this gap may be too wide, and levels may lie nearer one edge or both than is given.", "The remaining notes are on the crystal's structure and ground state.", "The gap in r²SCAN is typically 20 to 30% too narrow, by our tests."], "caution": "Some of these results are doubtful; see the notes after them.", "values": {"host_band_gap_eV": 7.68, "stable_charges": [2, 0], "further_charges_may_be_stable": true, "transition_levels": [{"charges": "+2/0", "above_valence_band_eV": 3.55, "below_conduction_band_eV": 4.13}]}, "structure": {"origin_choice": 2, "cell": {"a": 6.725, "c": 6.119}, "sites": [["Sc", "4a", 0, 0.75, 0.125], ["As", "4b", 0, 0.25, 0.375], ["O", "16h", 0, 0.0631, 0.1918]], "relaxed_in": "r²SCAN", "starting_structure": "a calculated one from the Materials Project"}, "ground_state": {"method": "r²SCAN", "program": "our DFT code", "energy_above_hull_meV_per_atom": 0, "magnetic_order": "none"}, "notes_on_the_results": {"notes": ["VASP then ran DD-RSH-CAM on three of the defect's structures and on the perfect cell, with the atoms held. Those are the states that were stable in r²SCAN or might become so, and the hybrid hasn't tested any other charge. The valence-band top is the perfect cell's highest level, moved by r²SCAN's step from its k-point to the true top, and the gap of 7.7 eV is DD-RSH-CAM's by our DFT code. DD-RSH-CAM's share of exact exchange falls from 100% at short range to 26% at long range, which is the inverse of the crystal's electronic permittivity, and is half way between at 0.3 Å.", "As the Fermi level rises through the gap, the defect's charge goes from +2 to 0. (+2/0) lies 3.55 eV above the valence-band top and 4.13 eV below the conduction-band bottom. It takes more than one electron at once (negative U), and there the charge +1 lies 0.52 eV higher. No negative state was found to be stable in the gap.", "Counting from the valence-band top, the study from r²SCAN's energies, in HSE06's gap of 6.0 eV, has (+2/0) at 2.16 eV. That puts (+2/0) 3.84 eV below HSE06's conduction-band bottom.", "At a charge of +2, its nearest As (at first 1.68 Å away) moves about 0.8 Å outwards. At a charge of 0, its nearest As (at first 1.68 Å away) moves about 0.25 Å inwards.", "At a charge of 0, DD-RSH-CAM leaves a force of 1.6 eV/Å, net of any in the perfect cell, on an atom, so that state might gain up to some tenths of an eV by relaxing.", "No run was made at a negative charge, since the search stops where PBEsol shows no level of the defect's own for more electrons, so such a state isn't ruled out."]}, "run_times": {"this_property": ["Our DFT code, r²SCAN DFPT permittivity and Born charges with their ground state (12 atoms, 4×4×4 k-mesh, further k-points of its own for the field's response): 18 s on 4 vCPUs (AMD EPYC).", "Our DFT code, RPA@r²SCAN dielectric matrix at one q-point with its ground state (12 atoms, 4 k-points, 1,242 empty bands, 150 eV screening cutoff): 17 s on 16 vCPUs (AMD EPYC).", "Our DFT code, DD-RSH-CAM single point (12 atoms, 32 k-points): 13 s on 16 vCPUs (AMD EPYC).", "Our DFT code, DD-RSH-CAM's screened stand-in single point with band energies (12 atoms, 32 k-points, bands at 1 k-point): 22 s on 16 vCPUs (AMD EPYC).", "Our DFT code, r²SCAN single point (12 atoms, 4×4×4 k-mesh): 9 s on 4 vCPUs (Intel Xeon Platinum 8488C).", "Our DFT code, HSE06 single point with band energies (12 atoms, 32 k-points, bands at 1 k-point): 15 s on 16 vCPUs (AMD EPYC).", "Our DFT code, r²SCAN single point with band energies (12 atoms, 5×5×5 k-mesh, bands at 4 k-points): 7 s on 4 vCPUs (AMD EPYC).", "Our DFT code, r²SCAN DFPT Γ-point phonons, permittivity and Born charges with their ground state (12 atoms, 4×4×4 k-mesh, further k-points of its own for the field's response): 42 s on 4 vCPUs (Intel Xeon 6975P-C).", "pydefect, finite-size charge corrections, 8 runs: 2 to 3 s each on 4 vCPUs, summing to 19 s.", "Its runs, timed or not, include those on the perfect crystal, and the semilocal search for the defect's structures."]}}